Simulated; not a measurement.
{"formula": "ScZrNi2", "space_group": "Amm2", "property": "Bader charges", "method": {"name": "r²SCAN, with Bader's analysis of the density", "program": "our DFT code", "known_error": "In our tests on over 100 crystals, our DFT code's and VASP's mean charges of an element differed by 0.01 e in the median, and by about 0.3 e at most, in perchlorates, where our DFT code's match a calculation with all the electrons."}, "notes": ["A Bader charge is not an oxidation state: in a salt it's usually smaller, and in an alloy it also counts how the atoms share the space.", "Our own script averages the atoms' charges, and gives any maximum of the density on a bond between two like atoms of a non-metal or metalloid to those atoms.", "Electrons between the atoms, as in an electride, count as an atom's unless the density has a maximum there."], "values": {"mean_charges_e": {"Sc": 1.5, "Zr": 1.37, "Ni": -1.44}, "mean_basin_volumes_Å3": {"Sc": 11.1, "Zr": 15.3, "Ni": 19.6}}, "structure": {"cell": {"a": 4.174, "b": 3.314, "c": 9.481}, "sites": [["Sc", "2a", 0, 0, 0], ["Zr", "2b", 0.5, 0, 0.279], ["Ni", "2a", 0, 0, 0.7202], ["Ni", "2b", 0.5, 0, 0.5606]], "relaxed_in": "r²SCAN", "starting_structure": "a calculated one from the Alexandria database"}, "ground_state": {"method": "r²SCAN", "program": "our DFT code", "energy_above_hull_meV_per_atom": 15, "magnetic_order": "none"}, "run_times": {"this_property": ["Our DFT code, r²SCAN single point with Bader charges (4 atoms, 3,300 k-points): 42 s on 4 vCPUs (AMD EPYC)."]}}